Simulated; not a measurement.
{"series": "elimination from an adsorbed fragment, as the reaction changes (crystal: 4H-SiC; face: (11-20); cover of the other sites: H; site: two bonded surface atoms)", "what_changes": "the reaction", "about": "These values are gathered from the members' own records, and the series may have further members that aren't given here. A pair of members is compared in the methods that have both. The methods disagree on it if two put it in opposite orders, each by more than any stated margin, and it's otherwise too close to tell if one is within that margin. Signs are counted likewise. A percentage is null where the mean size is within the margin. Agreement between methods doesn't show that they're right.", "quantities": [{"quantity": "the barrier from the lowest earlier minimum on the surface to the saddle, in eV", "methods_and_checks": [{"for": ["CH₃* + H* → CH₂* + H₂(g), at two bonded surface atoms (Si–CH₃ and C–H)", "SiH₃* + H* → SiH₂* + H₂(g), at two bonded surface atoms (Si–SiH₃ and C–H)"], "about": "Plane-wave PAW DFT on slabs in VASP 6.6.1, with no zero-point terms. A learned potential proposed the structures, r²SCAN+rVV10 converged them, and any other method is a single point on those. This sort of step hasn't been checked against measurements. Where 17 of our saddles' energies from the gas were set against experiments, mostly for small molecules on silicon and metals, r²SCAN+rVV10 was off by 0.38 eV on average (70% of their mean size), and too low in 16. On the same structures the error was 0.30 eV (55%) in rev-vdW-DF2, 0.28 eV (51%) in RPBE. These checks, and any counts of repeated searches, are from calculations in our DFT code, another code. On our DFT code's structures for 81 cases, VASP's barriers and energies differed from that code's by a mean 0.016 eV in r²SCAN+rVV10 (1.4% of their mean size), by 0.009 eV or less in HSE06-D3(BJ) and RPBE (under 1%), and by 0.031 eV in rev-vdW-DF2 (3%). In the 38 quickest of 64 cases that were repeated whole, r²SCAN+rVV10's values differed by a median 0.013 eV (1%). But three of those searches ended with another path or site, and had values up to fourfold, or 1.5 eV, apart. RPBE has no dispersion term, so can put a state that dispersion binds, as it does a large adsorbed molecule, far too high. The methods' agreement is therefore also counted without it."}, {"for": ["SiH₂Cl* + H* → SiH₂* + HCl(g), at two bonded surface atoms (Si–SiH₂Cl and C–H)"], "about": "Plane-wave PAW DFT on slabs in VASP 6.6.1, with no zero-point terms. A learned potential proposed the structures, r²SCAN+rVV10 converged them, and any other method is a single point on those. This sort of step hasn't been checked against measurements. Where 17 of our saddles' energies from the gas were set against experiments, mostly for small molecules on silicon and metals, r²SCAN+rVV10 was off by 0.38 eV on average (70% of their mean size), and too low in 16. On the same structures the error was 0.30 eV (55%) in rev-vdW-DF2, 0.28 eV (51%) in RPBE. These checks, and any counts of repeated searches, are from calculations in our DFT code, another code. On our DFT code's structures for 81 cases, VASP's barriers and energies differed from that code's by a mean 0.016 eV in r²SCAN+rVV10 (1.4% of their mean size), by 0.009 eV or less in HSE06-D3(BJ) and RPBE (under 1%), and by 0.031 eV in rev-vdW-DF2 (3%). In the 38 quickest of 64 cases that were repeated whole, r²SCAN+rVV10's values differed by a median 0.013 eV (1%). But three of those searches ended with another path or site, and had values up to fourfold, or 1.5 eV, apart. RPBE has no dispersion term, so can put a state that dispersion binds, as it does a large adsorbed molecule, far too high. The methods' agreement is therefore also counted without it. A value “on a cluster” is a hybrid's on the slab, corrected to the named method on a cluster that is cut from it, and so isn't independent of that hybrid's."}], "members": [{"member": "CH₃* + H* → CH₂* + H₂(g), at two bonded surface atoms (Si–CH₃ and C–H)", "note": "Its own record lists a doubt.", "r²SCAN+rVV10": 4.44, "HSE06-D3(BJ)": 4.67, "rev-vdW-DF2": 4.36, "RPBE": 4.4}, {"member": "SiH₂Cl* + H* → SiH₂* + HCl(g), at two bonded surface atoms (Si–SiH₂Cl and C–H)", "r²SCAN+rVV10": 3.65, "CCSD(T) on a cluster": 3.87, "HSE06-D3(BJ)": 3.66, "rev-vdW-DF2": 3.49, "RPBE": 3.61, "ωB97M-V on a cluster": 3.83}, {"member": "SiH₃* + H* → SiH₂* + H₂(g), at two bonded surface atoms (Si–SiH₃ and C–H)", "note": "Its own record lists a doubt.", "r²SCAN+rVV10": 3.65, "HSE06-D3(BJ)": 3.78, "rev-vdW-DF2": 3.55, "RPBE": 3.57}], "agreement": {"margin": 0.03, "all methods but RPBE and CCSD(T) on a cluster and ωB97M-V on a cluster": {"on_each_member's_sign": {"agree": 3, "disagree": 0}, "on_each_pair's_order": {"agree": 2, "disagree": 0, "too_close_to_tell": 1}}, "all methods": {"on_each_member's_sign": {"agree": 3, "disagree": 0}, "on_each_pair's_order": {"agree": 2, "disagree": 1}}, "HSE06-D3(BJ) against r²SCAN+rVV10": {"on_each_member's_sign": {"agree": 3, "disagree": 0}, "on_each_pair's_order": {"agree": 2, "disagree": 0, "too_close_to_tell": 1}, "mean_difference": 0.123, "mean_absolute_difference_as_percent_of_the_mean_size": 3.2, "mean_absolute_difference_in_changes_between_members_as_percent_of_their_mean_size": 27.8}, "rev-vdW-DF2 against r²SCAN+rVV10": {"on_each_member's_sign": {"agree": 3, "disagree": 0}, "on_each_pair's_order": {"agree": 2, "disagree": 0, "too_close_to_tell": 1}, "mean_difference": -0.113, "mean_absolute_difference_as_percent_of_the_mean_size": 2.9, "mean_absolute_difference_in_changes_between_members_as_percent_of_their_mean_size": 10.1}, "RPBE against r²SCAN+rVV10": {"on_each_member's_sign": {"agree": 3, "disagree": 0}, "on_each_pair's_order": {"agree": 2, "disagree": 0, "too_close_to_tell": 1}, "mean_difference": -0.0533, "mean_absolute_difference_as_percent_of_the_mean_size": 1.4, "mean_absolute_difference_in_changes_between_members_as_percent_of_their_mean_size": 5.1}}}, {"quantity": "the largest rise on the whole way from the reactants to the products, any desorption included, in eV", "methods_and_checks": [{"for": ["CH₃* + H* → CH₂* + H₂(g), at two bonded surface atoms (Si–CH₃ and C–H)", "SiH₃* + H* → SiH₂* + H₂(g), at two bonded surface atoms (Si–SiH₃ and C–H)"], "about": "Plane-wave PAW DFT on slabs in VASP 6.6.1, with no zero-point terms. A learned potential proposed the structures, r²SCAN+rVV10 converged them, and any other method is a single point on those. This sort of step hasn't been checked against measurements. Where 17 of our saddles' energies from the gas were set against experiments, mostly for small molecules on silicon and metals, r²SCAN+rVV10 was off by 0.38 eV on average (70% of their mean size), and too low in 16. On the same structures the error was 0.30 eV (55%) in rev-vdW-DF2, 0.28 eV (51%) in RPBE. These checks, and any counts of repeated searches, are from calculations in our DFT code, another code. On our DFT code's structures for 81 cases, VASP's barriers and energies differed from that code's by a mean 0.016 eV in r²SCAN+rVV10 (1.4% of their mean size), by 0.009 eV or less in HSE06-D3(BJ) and RPBE (under 1%), and by 0.031 eV in rev-vdW-DF2 (3%). In the 38 quickest of 64 cases that were repeated whole, r²SCAN+rVV10's values differed by a median 0.013 eV (1%). But three of those searches ended with another path or site, and had values up to fourfold, or 1.5 eV, apart. RPBE has no dispersion term, so can put a state that dispersion binds, as it does a large adsorbed molecule, far too high. The methods' agreement is therefore also counted without it."}, {"for": ["SiH₂Cl* + H* → SiH₂* + HCl(g), at two bonded surface atoms (Si–SiH₂Cl and C–H)"], "about": "Plane-wave PAW DFT on slabs in VASP 6.6.1, with no zero-point terms. A learned potential proposed the structures, r²SCAN+rVV10 converged them, and any other method is a single point on those. This sort of step hasn't been checked against measurements. Where 17 of our saddles' energies from the gas were set against experiments, mostly for small molecules on silicon and metals, r²SCAN+rVV10 was off by 0.38 eV on average (70% of their mean size), and too low in 16. On the same structures the error was 0.30 eV (55%) in rev-vdW-DF2, 0.28 eV (51%) in RPBE. These checks, and any counts of repeated searches, are from calculations in our DFT code, another code. On our DFT code's structures for 81 cases, VASP's barriers and energies differed from that code's by a mean 0.016 eV in r²SCAN+rVV10 (1.4% of their mean size), by 0.009 eV or less in HSE06-D3(BJ) and RPBE (under 1%), and by 0.031 eV in rev-vdW-DF2 (3%). In the 38 quickest of 64 cases that were repeated whole, r²SCAN+rVV10's values differed by a median 0.013 eV (1%). But three of those searches ended with another path or site, and had values up to fourfold, or 1.5 eV, apart. RPBE has no dispersion term, so can put a state that dispersion binds, as it does a large adsorbed molecule, far too high. The methods' agreement is therefore also counted without it. A value “on a cluster” is a hybrid's on the slab, corrected to the named method on a cluster that is cut from it, and so isn't independent of that hybrid's."}], "members": [{"member": "CH₃* + H* → CH₂* + H₂(g), at two bonded surface atoms (Si–CH₃ and C–H)", "note": "Its own record lists a doubt.", "r²SCAN+rVV10": 4.44, "HSE06-D3(BJ)": 4.67, "rev-vdW-DF2": 4.36, "RPBE": 4.4}, {"member": "SiH₂Cl* + H* → SiH₂* + HCl(g), at two bonded surface atoms (Si–SiH₂Cl and C–H)", "r²SCAN+rVV10": 3.65, "CCSD(T) on a cluster": 3.87, "HSE06-D3(BJ)": 3.66, "rev-vdW-DF2": 3.49, "RPBE": 3.61, "ωB97M-V on a cluster": 3.83}, {"member": "SiH₃* + H* → SiH₂* + H₂(g), at two bonded surface atoms (Si–SiH₃ and C–H)", "note": "Its own record lists a doubt.", "r²SCAN+rVV10": 3.65, "HSE06-D3(BJ)": 3.78, "rev-vdW-DF2": 3.55, "RPBE": 3.57}], "agreement": {"margin": 0.03, "all methods but RPBE and CCSD(T) on a cluster and ωB97M-V on a cluster": {"on_each_member's_sign": {"agree": 3, "disagree": 0}, "on_each_pair's_order": {"agree": 2, "disagree": 0, "too_close_to_tell": 1}}, "all methods": {"on_each_member's_sign": {"agree": 3, "disagree": 0}, "on_each_pair's_order": {"agree": 2, "disagree": 1}}, "HSE06-D3(BJ) against r²SCAN+rVV10": {"on_each_member's_sign": {"agree": 3, "disagree": 0}, "on_each_pair's_order": {"agree": 2, "disagree": 0, "too_close_to_tell": 1}, "mean_difference": 0.123, "mean_absolute_difference_as_percent_of_the_mean_size": 3.2, "mean_absolute_difference_in_changes_between_members_as_percent_of_their_mean_size": 27.8}, "rev-vdW-DF2 against r²SCAN+rVV10": {"on_each_member's_sign": {"agree": 3, "disagree": 0}, "on_each_pair's_order": {"agree": 2, "disagree": 0, "too_close_to_tell": 1}, "mean_difference": -0.113, "mean_absolute_difference_as_percent_of_the_mean_size": 2.9, "mean_absolute_difference_in_changes_between_members_as_percent_of_their_mean_size": 10.1}, "RPBE against r²SCAN+rVV10": {"on_each_member's_sign": {"agree": 3, "disagree": 0}, "on_each_pair's_order": {"agree": 2, "disagree": 0, "too_close_to_tell": 1}, "mean_difference": -0.0533, "mean_absolute_difference_as_percent_of_the_mean_size": 1.4, "mean_absolute_difference_in_changes_between_members_as_percent_of_their_mean_size": 5.1}}}, {"quantity": "the reaction energy, in eV", "methods_and_checks": [{"for": ["CH₃* + H* → CH₂* + H₂(g), at two bonded surface atoms (Si–CH₃ and C–H)", "SiH₃* + H* → SiH₂* + H₂(g), at two bonded surface atoms (Si–SiH₃ and C–H)"], "about": "Plane-wave PAW DFT on slabs in VASP 6.6.1, with no zero-point terms. A learned potential proposed the structures, r²SCAN+rVV10 converged them, and any other method is a single point on those. This sort of step hasn't been checked against measurements. Where 17 of our saddles' energies from the gas were set against experiments, mostly for small molecules on silicon and metals, r²SCAN+rVV10 was off by 0.38 eV on average (70% of their mean size), and too low in 16. On the same structures the error was 0.30 eV (55%) in rev-vdW-DF2, 0.28 eV (51%) in RPBE. These checks, and any counts of repeated searches, are from calculations in our DFT code, another code. On our DFT code's structures for 81 cases, VASP's barriers and energies differed from that code's by a mean 0.016 eV in r²SCAN+rVV10 (1.4% of their mean size), by 0.009 eV or less in HSE06-D3(BJ) and RPBE (under 1%), and by 0.031 eV in rev-vdW-DF2 (3%). In the 38 quickest of 64 cases that were repeated whole, r²SCAN+rVV10's values differed by a median 0.013 eV (1%). But three of those searches ended with another path or site, and had values up to fourfold, or 1.5 eV, apart. RPBE has no dispersion term, so can put a state that dispersion binds, as it does a large adsorbed molecule, far too high. The methods' agreement is therefore also counted without it."}, {"for": ["SiH₂Cl* + H* → SiH₂* + HCl(g), at two bonded surface atoms (Si–SiH₂Cl and C–H)"], "about": "Plane-wave PAW DFT on slabs in VASP 6.6.1, with no zero-point terms. A learned potential proposed the structures, r²SCAN+rVV10 converged them, and any other method is a single point on those. This sort of step hasn't been checked against measurements. Where 17 of our saddles' energies from the gas were set against experiments, mostly for small molecules on silicon and metals, r²SCAN+rVV10 was off by 0.38 eV on average (70% of their mean size), and too low in 16. On the same structures the error was 0.30 eV (55%) in rev-vdW-DF2, 0.28 eV (51%) in RPBE. These checks, and any counts of repeated searches, are from calculations in our DFT code, another code. On our DFT code's structures for 81 cases, VASP's barriers and energies differed from that code's by a mean 0.016 eV in r²SCAN+rVV10 (1.4% of their mean size), by 0.009 eV or less in HSE06-D3(BJ) and RPBE (under 1%), and by 0.031 eV in rev-vdW-DF2 (3%). In the 38 quickest of 64 cases that were repeated whole, r²SCAN+rVV10's values differed by a median 0.013 eV (1%). But three of those searches ended with another path or site, and had values up to fourfold, or 1.5 eV, apart. RPBE has no dispersion term, so can put a state that dispersion binds, as it does a large adsorbed molecule, far too high. The methods' agreement is therefore also counted without it. A value “on a cluster” is a hybrid's on the slab, corrected to the named method on a cluster that is cut from it, and so isn't independent of that hybrid's."}], "members": [{"member": "CH₃* + H* → CH₂* + H₂(g), at two bonded surface atoms (Si–CH₃ and C–H)", "note": "Its own record lists a doubt.", "r²SCAN+rVV10": 3.36, "HSE06-D3(BJ)": 3.4, "rev-vdW-DF2": 3.13, "RPBE": 2.99}, {"member": "SiH₂Cl* + H* → SiH₂* + HCl(g), at two bonded surface atoms (Si–SiH₂Cl and C–H)", "r²SCAN+rVV10": 3.07, "CCSD(T) on a cluster": 3.07, "HSE06-D3(BJ)": 3.09, "rev-vdW-DF2": 2.95, "RPBE": 2.59, "ωB97M-V on a cluster": 3.09}, {"member": "SiH₃* + H* → SiH₂* + H₂(g), at two bonded surface atoms (Si–SiH₃ and C–H)", "note": "Its own record lists a doubt.", "r²SCAN+rVV10": 2.2, "HSE06-D3(BJ)": 2.26, "rev-vdW-DF2": 2.08, "RPBE": 1.94}], "agreement": {"margin": 0.03, "all methods but RPBE and CCSD(T) on a cluster and ωB97M-V on a cluster": {"on_each_member's_sign": {"agree": 3, "disagree": 0}, "on_each_pair's_order": {"agree": 3, "disagree": 0}}, "all methods": {"on_each_member's_sign": {"agree": 3, "disagree": 0}, "on_each_pair's_order": {"agree": 3, "disagree": 0}}, "HSE06-D3(BJ) against r²SCAN+rVV10": {"on_each_member's_sign": {"agree": 3, "disagree": 0}, "on_each_pair's_order": {"agree": 3, "disagree": 0}, "mean_difference": 0.04, "mean_absolute_difference_as_percent_of_the_mean_size": 1.4, "mean_absolute_difference_in_changes_between_members_as_percent_of_their_mean_size": 3.4}, "rev-vdW-DF2 against r²SCAN+rVV10": {"on_each_member's_sign": {"agree": 3, "disagree": 0}, "on_each_pair's_order": {"agree": 3, "disagree": 0}, "mean_difference": -0.157, "mean_absolute_difference_as_percent_of_the_mean_size": 5.4, "mean_absolute_difference_in_changes_between_members_as_percent_of_their_mean_size": 9.5}, "RPBE against r²SCAN+rVV10": {"on_each_member's_sign": {"agree": 3, "disagree": 0}, "on_each_pair's_order": {"agree": 3, "disagree": 0}, "mean_difference": -0.37, "mean_absolute_difference_as_percent_of_the_mean_size": 12.9, "mean_absolute_difference_in_changes_between_members_as_percent_of_their_mean_size": 19.0}}}]}